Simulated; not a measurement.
{"formula": "ZnS", "space_group": "P3m1", "property": "relaxed structure and formation energy", "method": {"name": "r²SCAN", "program": "dft", "known_error": "On compounds other than oxides and halides in our tests, it missed measured formation enthalpies by 0.06 eV per atom and volumes by 1.6% on average. Its competing phases and elements may have used one too. Put on one zero, their energies agreed within 0.13 meV per atom in nine of ten, but about one magnetic run in fifty ended in another state."}, "notes": ["A learned potential took the relaxation's first steps, and DFT finished it. No distortion of lower symmetry was looked for, except any that an order of spins or orbitals brings, so the crystal may be unstable against one.", "The hull is built from a list of measured and predicted phases of these elements, in the same method. Most of those were relaxed by a learned potential and then loosely by DFT, which in a few left the potential's cell as it was.", "A label such as Zn1 counts that element's sites, in the structure's order.", "The formation energy is relative to hcp Zn and orthorhombic S₈.", "The gap in r²SCAN is typically 20 to 30% too narrow, by our tests."], "values": {"formation_energy_eV_per_atom": -0.981, "energy_above_hull_meV_per_atom": 0, "cohesive_energy_eV_per_atom": 3.19, "band_gap_eV": 2.72, "gap_is_direct": true, "least_direct_gap_eV": 2.72, "density_g_per_cm3": 4.13, "volume_Å3_per_atom": 19.57, "magnetic_order": "none", "dimensions_of_bonding": 3, "is_polar": true, "nearest_neighbours_Å": {"Zn–S": 2.33}, "neighbours": {"Zn1, Zn2, Zn3, Zn4, Zn5, Zn6, Zn7 and Zn8": "4 S at 2.33 to 2.34 Å [ZnS₄ tetrahedron]", "S1, S2, S3, S4, S5, S6, S7 and S8": "4 Zn at 2.33 to 2.34 Å"}, "shortest_distances_of_other_pairs_Å": {"Zn–Zn": 3.81}, "lowest_mixture_of_other_formulas": [{"formula": "ZnS2", "space_group": "Pa-3", "share_of_atoms": 0.75, "formation_energy_eV_per_atom": -0.51, "structure_is_from": "the Materials Project"}, {"formula": "Zn", "share_of_atoms": 0.25}], "energy_above_that_mixture_meV_per_atom": -599}, "measured": ["Measured on ZnS (phase not stated): band gap 3.54 eV (298 K).", "Measured on ZnS (sphalerite, F-43m): band gap 3.6 eV (at Γ).", "Measured on ZnS (zincblende, F-43m): band gap 3.54 eV (300 K, direct).", "Measured on ZnS (β, F-43m): band gap 3.6 eV (0 K).", "Measured on ZnS (phase not stated): band gap 3.8 eV (n-type).", "Measured on ZnS (sphalerite, F-43m): band gap 3.6 eV.", "Measured on ZnS (phase not stated): cohesive energy 3.18 eV per atom (printed per chemical bond, four bonds per atom pair).", "Measured on ZnS (phase not stated): cohesive energy 3.16 eV per atom.", "Measured on ZnS (phase not stated): cohesive energy 3.18 eV per atom (bulk 3D crystal).", "Measured on ZnS (hexagonal, P63mc): density 4.09 g/cm³.", "Measured on ZnS (wurtzite 2H, P63mc): density 4.09 g/cm³ (X-ray density).", "Measured on ZnS (hexagonal, P63mc): density 4.089 g/cm³ (single crystal, 298 K).", "Measured on ZnS (phase not stated): formation enthalpy -202.9 kJ/mol (298 K).", "Measured on ZnS (zincblende, F-43m): formation enthalpy -206 kJ/mol (298.15 K).", "Measured on ZnS (phase not stated): formation enthalpy -1.0516 eV/atom (298.16 K).", "Measured on ZnS (8-layer polytype, P63mc): volume 19.71 Å³/atom (diffraction).", "Measured on ZnS (10-layer polytype, P63mc): volume 19.76 Å³/atom (diffraction).", "Measured on ZnS (P63mc): volume 19.81 Å³/atom (diffraction)."], "structure": {"cell": {"a": 3.81, "c": 24.91}, "sites": [["Zn", "1a", 0, 0, 0], ["Zn", "1a", 0, 0, 0.2504], ["Zn", "1a", 0, 0, 0.6253], ["Zn", "1b", "1/3", "2/3", 0.1251], ["Zn", "1b", "1/3", "2/3", 0.3755], ["Zn", "1b", "1/3", "2/3", 0.7502], ["Zn", "1c", "2/3", "1/3", 0.5004], ["Zn", "1c", "2/3", "1/3", 0.8751], ["S", "1a", 0, 0, 0.0937], ["S", "1a", 0, 0, 0.3442], ["S", "1a", 0, 0, 0.719], ["S", "1b", "1/3", "2/3", 0.2189], ["S", "1b", "1/3", "2/3", 0.4691], ["S", "1b", "1/3", "2/3", 0.8439], ["S", "1c", "2/3", "1/3", 0.594], ["S", "1c", "2/3", "1/3", 0.9688]], "relaxed_in": "r²SCAN", "before_relaxation": {"source": "a calculated one from the Materials Project", "space_group": "P3m1", "cell": {"a": 3.805, "c": 24.916}, "sites": [["Zn", "1a", 0, 0, 0], ["Zn", "1a", 0, 0, 0.2501], ["Zn", "1a", 0, 0, 0.6251], ["Zn", "1b", "1/3", "2/3", 0.125], ["Zn", "1b", "1/3", "2/3", 0.3751], ["Zn", "1b", "1/3", "2/3", 0.75], ["Zn", "1c", "2/3", "1/3", 0.5001], ["Zn", "1c", "2/3", "1/3", 0.875], ["S", "1a", 0, 0, 0.0935], ["S", "1a", 0, 0, 0.3438], ["S", "1a", 0, 0, 0.7187], ["S", "1b", "1/3", "2/3", 0.2186], ["S", "1b", "1/3", "2/3", 0.4687], ["S", "1b", "1/3", "2/3", 0.8436], ["S", "1c", "2/3", "1/3", 0.5937], ["S", "1c", "2/3", "1/3", 0.9686]]}}, "notes_on_the_results": {"notes": ["Through its 4 S, each Zn shares corners with 12 Zn (Zn–S–Zn 109 to 110°).", "Another structure of this formula, a measured one (COD 9000107) in space group F-43m, lies 1 meV per atom below the crystal, which counts as a tie, and has nearly the same volume.", "No moments survive from a start with parallel spins.", "The band gap is direct, at Γ."]}, "run_times": {"relaxation_and_ground_state": ["The learned potential PET-MAD, first guess at the structure, which DFT may not use (16 atoms): 10 s on 4 vCPUs (AMD EPYC).", "r²SCAN single point, 2 runs (16 atoms): 16 s (36 k-points, spin-polarised) and 18 s (144 k-points) on 4 vCPUs (AMD EPYC).", "r²SCAN relaxation (16 atoms, 36 k-points, 4 steps): 13 s on 4 vCPUs (AMD EPYC).", "r²SCAN single point with band energies, 2 runs (16 atoms, 36 k-points): 12 s (bands at 3 k-points) and 25 s (bands at 37 k-points) on 4 vCPUs (AMD EPYC).", "Together these used 6.3 vCPU-minutes."]}}